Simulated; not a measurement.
{"material": "Sr₀.₅Ca₀.₅ZrO₃/BaTiO₃ on PrScO₃(001)", "family": "junctions of perovskite oxides", "design": {"substrate": "PrScO3", "face": "001", "first": "Sr0.5Ca0.5ZrO3", "second": "BaTiO3"}, "junction": "Sr₀.₅Ca₀.₅ZrO₃/BaTiO₃ on PrScO₃(001)", "structure": "perovskite", "substrate": "PrScO₃", "face": "(001)", "method": {"program": "dft", "version": "0.2.0 for most permittivities and relaxations of superlattices", "settings": "PAW at 520 eV. Each layer is relaxed in r²SCAN as a strained bulk crystal. Its band edges are those of a dielectric-dependent hybrid, which is PBE0 with its share of exact exchange set once to the inverse of the layer's electronic permittivity in r²SCAN. r²SCAN adds the shifts from a finer k-mesh and from spin–orbit coupling. The potentials at the atoms of an r²SCAN superlattice line up the two layers, whose middles are held while the interfaces relax, and the barriers are the mean of its two interfaces'."}, "check_against_measurements": {"summary": "The barrier for holes was compared with five measured junctions (Schafranek et al., 2011; Treske et al., 2015; Baniecki et al., 2017; Kim et al., 2019; Hoffmann et al., 2026), which are too few for a verdict. Two of the five are photoemission values that their authors think 0.3 and 0.4 eV too small, and two more junctions were left out since laboratories disagree. Its mean error was 0.58 eV in a value, more than the measured values' mean size of 0.34 eV, and 0.43 eV in a change between two junctions, which beats predicting no change (0.73 eV) only through one of the five. Two barriers calculated as 1.1 eV were measured as 0.16 and 0.30 eV, and one calculated as −0.54 eV as 0.15 eV. HSE06, which hadn't been chosen beforehand, did better on the same five, with 0.37 eV in a value and 0.16 eV in a change. The barrier for electrons did worse than predicting no change, with a mean error of 1.2 eV on six junctions, whose values were derived from valence offsets and gaps, or from tunnelling fits that their authors call underestimates (Kim et al., 2017 and 2019; Cho et al., 2021). Alloys and the gaps are unchecked.", "properties": {"barrier for holes": {"bar": "missed, with too few cases, an error in a change of 0.43 eV, against a bar of 0.35 and 0.73 for predicting no change, and an error in a value of 0.58 eV, against a bar of 0.17", "least_change_taken_as_resolved": "0.75 eV"}}, "failed": {"barrier for electrons": "an error in a change of 0.83 eV, against a bar of 0.13 and 0.27 for predicting no change"}}, "warnings": "An alloy is one small ordered cell, the interfaces are undoped, and the atoms don't vibrate. Whether a layer could be grown, or would relax its strain, separate or take another structure, is untested. Each bulk layer keeps a centre of inversion, so a ferroelectric is calculated unpolarised. The superlattice's free planes can polarise. In five junctions with a titanate, barring their moves in the plane changed the r²SCAN line-up by up to 0.05 eV. Relaxed in the DFT code's r²SCAN, eleven alloys' lattice constants lay from 0.1% below to 0.8% above the interpolated ones, so an alloy's strains can be out by that much. Two B cations in equal amounts are in rock-salt order, whose gap may be far from a random alloy's. The layers share an AO plane at one interface and a BO₂ plane at the other, and the barriers are the mean of the two. Those planes leave no charge even where the cations' valences differ, so any electron gas is left out.", "definitions": "The barrier for electrons is the second layer's conduction edge less the first's, and that for holes is the first's valence edge less the second's. Of the four methods, the last is the result, and the only one that the check against measurements speaks of. The substrate only sets the lattice in the plane. Strain is positive under tension, against a lattice that in an alloy is interpolated linearly between calculated ones.", "barriers_from_the_first_layer_into_the_second_eV": {"r²SCAN": {"electrons": -1.817, "holes": -0.439}, "HSE06": {"electrons": -1.782, "holes": -0.471}, "dielectric-dependent hybrid": {"electrons": -2.011, "holes": -0.873}, "that hybrid with spin–orbit coupling": {"electrons": -2.013, "holes": -0.865}}, "calculated_alignment": "straddling (type I)", "layers": [{"material": "Sr₀.₅Ca₀.₅ZrO₃", "is_an_ordered_model_of_an_alloy": true, "strains_along_the_cell_vectors_in_the_plane_percent": [-0.59, -0.59], "principal_strains_in_the_plane_percent": [-0.59, -0.59], "strain_along_the_growth_percent": 0.61, "mean_bonds_A": {"Zr–O": 2.097}, "mean_B_O_B_angles_degrees": {"in the plane": 149.8, "across the plane": 151.2}, "electronic_permittivity_r2scan": 4.26, "share_of_exact_exchange": 0.235, "orbitals_of_the_edges_r2scan": {"valence": {"O 2p": 0.987, "Zr 4p": 0.01}, "conduction": {"O 2p": 0.032, "Zr 4d": 0.967}}, "gap_eV": {"r²SCAN": 4.36, "HSE06": 5.407, "dielectric-dependent hybrid": 6.02, "that hybrid with spin–orbit coupling": 6.005}, "structure_before_relaxing_A": {"symbols": ["O", "O", "O", "O", "O", "O", "O", "O", "O", "O", "O", "O", "Zr", "Zr", "Zr", "Zr", "Sr", "Ca", "Sr", "Ca"], "cell": [[5.708, 0.0, 0.0], [0.0, 5.708, 0.0], [0.0, 0.0, 8.148986]], "positions": [[1.2843, 1.5697, -0.203735], [4.1383, 1.2843, 0.203735], [1.5697, 4.4237, -0.203735], [4.4237, 4.1383, 0.203735], [0.285385, 0.0, 2.037246], [2.568615, 2.854, 2.037246], [1.2843, 1.5697, 4.278228], [4.1383, 1.2843, 3.870758], [1.5697, 4.4237, 4.278228], [4.4237, 4.1383, 3.870758], [-0.285385, 0.0, 6.111739], [3.139385, 2.854, 6.111739], [0.0, 0.0, 0.0], [2.854, 2.854, 0.0], [0.0, 0.0, 4.074493], [2.854, 2.854, 4.074493], [2.854, 0.0, 2.037246], [0.0, 2.854, 2.037246], [2.854, 0.0, 6.111739], [0.0, 2.854, 6.111739]]}, "structure_after_relaxing_A": {"symbols": ["O", "O", "O", "O", "O", "O", "O", "O", "O", "O", "O", "O", "Zr", "Zr", "Zr", "Zr", "Sr", "Ca", "Sr", "Ca"], "cell": [[5.708, 0.0, 0.0], [0.0, 5.708, 0.0], [0.0, 0.0, 8.169895]], "positions": [[1.138715, 1.716178, 7.723709], [3.999759, 1.147309, 0.279349], [1.708241, 4.560691, 7.890546], [4.569285, 3.991822, 0.446186], [0.427335, 0.276676, 2.042474], [2.314995, 2.896235, 2.042474], [1.138715, 1.716178, 4.531134], [3.999759, 1.147309, 3.805598], [1.708241, 4.560691, 4.364297], [4.569285, 3.991822, 3.638761], [5.280665, -0.276676, 6.127421], [3.393005, 2.811765, 6.127421], [0.0, -0.0, -0.0], [2.854, 2.854, -0.0], [0.0, -0.0, 4.084948], [2.854, 2.854, 4.084948], [2.889393, -0.204888, 2.042474], [-0.023853, 2.64489, 2.042474], [2.818607, 0.204888, 6.127421], [0.023853, 3.06311, 6.127421]]}}, {"material": "BaTiO₃", "is_an_ordered_model_of_an_alloy": false, "strains_along_the_cell_vectors_in_the_plane_percent": [1.04, 1.04], "principal_strains_in_the_plane_percent": [1.04, 1.04], "strain_along_the_growth_percent": -0.73, "mean_bonds_A": {"Ti–O": 2.006}, "mean_B_O_B_angles_degrees": {"in the plane": 180.0, "across the plane": 180.0}, "electronic_permittivity_r2scan": 6.06, "share_of_exact_exchange": 0.165, "orbitals_of_the_edges_r2scan": {"valence": {"O 2p": 0.999}, "conduction": {"Ti 3d": 1.0}}, "gap_eV": {"r²SCAN": 2.103, "HSE06": 3.154, "dielectric-dependent hybrid": 3.136, "that hybrid with spin–orbit coupling": 3.127}, "structure_before_relaxing_A": {"symbols": ["O", "O", "O", "O", "O", "O", "O", "O", "O", "O", "O", "O", "Ti", "Ti", "Ti", "Ti", "Ba", "Ba", "Ba", "Ba"], "cell": [[5.708, 0.0, 0.0], [0.0, 5.708, 0.0], [0.0, 0.0, 7.938357]], "positions": [[1.2843, 1.5697, -0.198481], [4.1383, 1.2843, 0.198481], [1.5697, 4.4237, -0.198481], [4.4237, 4.1383, 0.198481], [0.285368, 0.0, 1.984589], [2.568632, 2.854, 1.984589], [1.2843, 1.5697, 4.16766], [4.1383, 1.2843, 3.770697], [1.5697, 4.4237, 4.16766], [4.4237, 4.1383, 3.770697], [-0.285368, 0.0, 5.953768], [3.139368, 2.854, 5.953768], [0.0, 0.0, 0.0], [2.854, 2.854, 0.0], [0.0, 0.0, 3.969178], [2.854, 2.854, 3.969178], [2.854, 0.0, 1.984589], [0.0, 2.854, 1.984589], [2.854, 0.0, 5.953768], [0.0, 2.854, 5.953768]]}, "structure_after_relaxing_A": {"symbols": ["O", "O", "O", "O", "O", "O", "O", "O", "O", "O", "O", "O", "Ti", "Ti", "Ti", "Ti", "Ba", "Ba", "Ba", "Ba"], "cell": [[5.708, 0.0, 0.0], [0.0, 5.708, 0.0], [0.0, 0.0, 7.929431]], "positions": [[1.426964, 1.427024, 7.929335], [4.280964, 1.426976, 9.6e-05], [1.427036, 4.281024, 7.929335], [4.281036, 4.280976, 9.6e-05], [0.000145, -2.1e-05, 1.982358], [2.853855, 2.853979, 1.982358], [1.426964, 1.427024, 3.964812], [4.280964, 1.426976, 3.96462], [1.427036, 4.281024, 3.964812], [4.281036, 4.280976, 3.96462], [5.707855, 2.1e-05, 5.947074], [2.854145, 2.854021, 5.947074], [-0.0, -0.0, 0.0], [2.854, 2.854, 0.0], [-0.0, -0.0, 3.964716], [2.854, 2.854, 3.964716], [2.853994, -2e-05, 1.982358], [6e-06, 2.85398, 1.982358], [2.854006, 2e-05, 5.947074], [-6e-06, 2.85402, 5.947074]]}}], "superlattice": {"thicknesses_A": {"BaTiO₃": 21.8, "Sr₀.₅Ca₀.₅ZrO₃": 26.6}, "atoms_held": [1, 3, 6, 8, 11, 14, 17, 20, 23, 26, 29, 31, 34, 36, 39, 42, 45, 48, 51, 53, 56, 59, 63, 66, 70, 73, 76, 79, 82, 85, 89, 92, 95, 98, 102, 105, 108, 111, 115, 118], "structure_before_relaxing_A": {"symbols": ["O", "O", "O", "O", "O", "O", "O", "O", "O", "O", "O", "O", "O", "O", "O", "O", "O", "O", "O", "O", "O", "O", "O", "O", "O", "O", "O", "O", "O", "O", "O", "O", "O", "Ti", "Ti", "Ti", "Ti", "Ti", "Ti", "Ti", "Ti", "Ti", "Ti", "Ti", "Ba", "Ba", "Ba", "Ba", "Ba", "Ba", "Ba", "Ba", "Ba", "Ba", "Ba", "O", "O", "O", "O", "O", "O", "O", "O", "O", "O", "O", "O", "O", "O", "O", "O", "O", "O", "O", "O", "O", "O", "O", "O", "O", "O", "O", "O", "O", "O", "O", "O", "O", "O", "O", "O", "O", "O", "O", "Zr", "Zr", "Zr", "Zr", "Zr", "Zr", "Zr", "Zr", "Zr", "Zr", "Zr", "Zr", "Zr", "Sr", "Sr", "Sr", "Ca", "Ca", "Ca", "Sr", "Sr", "Sr", "Sr", "Ca", "Ca", "Ca"], "cell": [[5.708, 0.0, 0.0], [0.0, 5.708, 0.0], [0.0, 0.0, 48.358094]], "positions": [[1.426964, 1.427024, 48.357998], [1.426964, 1.427024, 7.929335], [1.426964, 1.427024, 15.858766], [4.280964, 1.426976, 7.929527], [4.280964, 1.426976, 15.858958], [1.427036, 4.281024, 48.357998], [1.427036, 4.281024, 7.929335], [1.427036, 4.281024, 15.858766], [4.281036, 4.280976, 7.929527], [4.281036, 4.280976, 15.858958], [0.000145, 5.707979, 1.982358], [0.000145, 5.707979, 9.911789], [0.000145, 5.707979, 17.84122], [2.853855, 2.853979, 1.982358], [2.853855, 2.853979, 9.911789], [2.853855, 2.853979, 17.84122], [1.426964, 1.427024, 3.964812], [1.426964, 1.427024, 11.894243], [1.426964, 1.427024, 19.823674], [4.280964, 1.426976, 3.96462], [4.280964, 1.426976, 11.894051], [4.280964, 1.426976, 19.823482], [1.427036, 4.281024, 3.964812], [1.427036, 4.281024, 11.894243], [1.427036, 4.281024, 19.823674], [4.281036, 4.280976, 3.96462], [4.281036, 4.280976, 11.894051], [4.281036, 4.280976, 19.823482], [5.707855, 2.1e-05, 5.947074], [5.707855, 2.1e-05, 13.876505], [2.854145, 2.854021, 5.947074], [2.854145, 2.854021, 13.876505], [2.854145, 2.854021, 21.805936], [0.0, 0.0, -0.0], [0.0, 0.0, 7.929431], [0.0, 0.0, 15.858862], [2.854, 2.854, 7.929431], [2.854, 2.854, 15.858862], [0.0, 0.0, 3.964716], [0.0, 0.0, 11.894147], [0.0, 0.0, 19.823578], [2.854, 2.854, 3.964716], [2.854, 2.854, 11.894147], [2.854, 2.854, 19.823578], [2.853994, 5.70798, 1.982358], [2.853994, 5.70798, 9.911789], [2.853994, 5.70798, 17.84122], [6e-06, 2.85398, 1.982358], [6e-06, 2.85398, 9.911789], [6e-06, 2.85398, 17.84122], [2.854006, 2e-05, 5.947074], [2.854006, 2e-05, 13.876505], [5.707994, 2.85402, 5.947074], [5.707994, 2.85402, 13.876505], [5.707994, 2.85402, 21.805936], [1.138715, 1.716178, 23.402223], [1.138715, 1.716178, 31.572118], [1.138715, 1.716178, 39.742013], [3.999759, 1.147309, 24.127758], [3.999759, 1.147309, 32.297653], [3.999759, 1.147309, 40.467548], [3.999759, 1.147309, 0.279349], [1.708241, 4.560691, 23.56906], [1.708241, 4.560691, 31.738955], [1.708241, 4.560691, 39.90885], [4.569285, 3.991822, 24.294595], [4.569285, 3.991822, 32.46449], [4.569285, 3.991822, 40.634385], [4.569285, 3.991822, 0.446186], [0.427335, 0.276676, 25.890883], [0.427335, 0.276676, 34.060778], [0.427335, 0.276676, 42.230673], [2.314995, 2.896235, 25.890883], [2.314995, 2.896235, 34.060778], [2.314995, 2.896235, 42.230673], [1.138715, 1.716178, 28.379543], [1.138715, 1.716178, 36.549438], [1.138715, 1.716178, 44.719333], [3.999759, 1.147309, 27.654007], [3.999759, 1.147309, 35.823902], [3.999759, 1.147309, 43.993797], [1.708241, 4.560691, 28.212706], [1.708241, 4.560691, 36.382601], [1.708241, 4.560691, 44.552496], [4.569285, 3.991822, 27.48717], [4.569285, 3.991822, 35.657065], [4.569285, 3.991822, 43.82696], [5.280665, 5.431324, 21.805935], [5.280665, 5.431324, 29.97583], [5.280665, 5.431324, 38.145725], [5.280665, 5.431324, 46.31562], [3.393005, 2.811765, 29.97583], [3.393005, 2.811765, 38.145725], [3.393005, 2.811765, 46.31562], [0.0, 0.0, 23.848409], [0.0, 0.0, 32.018304], [0.0, 0.0, 40.188199], [2.854, 2.854, 23.848409], [2.854, 2.854, 32.018304], [2.854, 2.854, 40.188199], [2.854, 2.854, -0.0], [0.0, 0.0, 27.933357], [0.0, 0.0, 36.103252], [0.0, 0.0, 44.273147], [2.854, 2.854, 27.933357], [2.854, 2.854, 36.103252], [2.854, 2.854, 44.273147], [2.889393, 5.503112, 25.890883], [2.889393, 5.503112, 34.060778], [2.889393, 5.503112, 42.230673], [5.684147, 2.64489, 25.890883], [5.684147, 2.64489, 34.060778], [5.684147, 2.64489, 42.230673], [2.818607, 0.204888, 21.805935], [2.818607, 0.204888, 29.97583], [2.818607, 0.204888, 38.145725], [2.818607, 0.204888, 46.31562], [0.023853, 3.06311, 29.97583], [0.023853, 3.06311, 38.145725], [0.023853, 3.06311, 46.31562]]}, "structure_after_relaxing_A": {"symbols": ["O", "O", "O", "O", "O", "O", "O", "O", "O", "O", "O", "O", "O", "O", "O", "O", "O", "O", "O", "O", "O", "O", "O", "O", "O", "O", "O", "O", "O", "O", "O", "O", "O", "Ti", "Ti", "Ti", "Ti", "Ti", "Ti", "Ti", "Ti", "Ti", "Ti", "Ti", "Ba", "Ba", "Ba", "Ba", "Ba", "Ba", "Ba", "Ba", "Ba", "Ba", "Ba", "O", "O", "O", "O", "O", "O", "O", "O", "O", "O", "O", "O", "O", "O", "O", "O", "O", "O", "O", "O", "O", "O", "O", "O", "O", "O", "O", "O", "O", "O", "O", "O", "O", "O", "O", "O", "O", "O", "O", "Zr", "Zr", "Zr", "Zr", "Zr", "Zr", "Zr", "Zr", "Zr", "Zr", "Zr", "Zr", "Zr", "Sr", "Sr", "Sr", "Ca", "Ca", "Ca", "Sr", "Sr", "Sr", "Sr", "Ca", "Ca", "Ca"], "cell": [[5.708, 0.0, 0.0], [0.0, 5.708, 0.0], [0.0, 0.0, 48.358094]], "positions": [[1.323329, 1.427487, 48.036303], [1.426964, 1.427024, 7.929335], [1.360623, 1.396457, 15.854815], [4.280964, 1.426976, 7.929527], [4.218319, 1.460715, 15.867777], [1.402485, 4.333618, 48.107811], [1.427036, 4.281024, 7.929335], [1.363271, 4.315566, 15.853575], [4.281036, 4.280976, 7.929527], [4.218806, 4.249375, 15.867478], [0.088919, 5.706354, 1.976938], [0.000145, 5.707979, 9.911789], [-0.023819, 5.70702, 17.840844], [2.781676, 2.792131, 2.019035], [2.853855, 2.853979, 9.911789], [2.782578, 2.856494, 17.827382], [1.405783, 1.365166, 3.999027], [1.426964, 1.427024, 11.894243], [1.380978, 1.376883, 19.875191], [4.321048, 1.359862, 3.943721], [4.280964, 1.426976, 11.894051], [4.225292, 1.46906, 19.777786], [1.454608, 4.217465, 3.98065], [1.427036, 4.281024, 11.894243], [1.371628, 4.327566, 19.872792], [4.242731, 4.212987, 3.932859], [4.281036, 4.280976, 11.894051], [4.192225, 4.27543, 19.790351], [5.701115, -0.024463, 5.962947], [5.707855, 2.1e-05, 13.876505], [2.86399, 2.833479, 5.95776], [2.854145, 2.854021, 13.876505], [2.918123, 2.816833, 21.757031], [-0.058087, 0.011735, -0.127818], [0.0, 0.0, 7.929431], [0.128156, 0.001842, 15.857987], [2.854, 2.854, 7.929431], [2.979349, 2.856644, 15.862776], [0.018398, 0.128079, 3.934227], [0.0, 0.0, 11.894147], [0.117046, 0.007479, 19.8228], [2.842806, 2.976262, 3.984696], [2.854, 2.854, 11.894147], [2.98831, 2.866037, 19.818315], [2.859099, 5.727915, 1.998133], [2.853994, 5.70798, 9.911789], [2.896076, 5.713869, 17.825358], [-0.007343, 2.879822, 1.994763], [6e-06, 2.85398, 9.911789], [0.047545, 2.857784, 17.831149], [2.860642, 0.021761, 5.969577], [2.854006, 2e-05, 13.876505], [5.704497, 2.874685, 5.968332], [5.707994, 2.85402, 13.876505], [5.729576, 2.875382, 21.746512], [1.115925, 1.732026, 23.777718], [1.138715, 1.716178, 31.572118], [1.139996, 1.715738, 39.726822], [4.003175, 1.135707, 23.989418], [3.999759, 1.147309, 32.297653], [3.999007, 1.154422, 40.461605], [4.294132, 1.334373, -0.021103], [1.776033, 4.616097, 23.626389], [1.708241, 4.560691, 31.738955], [1.703784, 4.564231, 39.911281], [4.584915, 3.975311, 24.245876], [4.569285, 3.991822, 32.46449], [4.562321, 4.000795, 40.639195], [4.351617, 4.284496, 0.093582], [0.375135, 0.211841, 25.923902], [0.427335, 0.276676, 34.060778], [0.415296, 0.301292, 42.228818], [2.379623, 2.930385, 25.92501], [2.314995, 2.896235, 34.060778], [2.300427, 2.88113, 42.212948], [1.147607, 1.70987, 28.365941], [1.138715, 1.716178, 36.549438], [1.082827, 1.768072, 44.724257], [3.988765, 1.120393, 27.6829], [3.999759, 1.147309, 35.823902], [3.975637, 1.143831, 44.028574], [1.716223, 4.550462, 28.241273], [1.708241, 4.560691, 36.382601], [1.738246, 4.614385, 44.472495], [4.60554, 3.958007, 27.523693], [4.569285, 3.991822, 35.657065], [4.554326, 4.008464, 43.837422], [5.510136, 5.690915, 21.753212], [5.275034, 5.425429, 29.991094], [5.280665, 5.431324, 38.145725], [5.396341, 5.483745, 46.333428], [3.40781, 2.806089, 29.991329], [3.393005, 2.811765, 38.145725], [3.304895, 2.893784, 46.265674], [0.039349, -0.031798, 23.883694], [0.0, 0.0, 32.018304], [-0.002514, 0.008409, 40.183301], [2.834484, 2.831532, 23.892363], [2.854, 2.854, 32.018304], [2.851108, 2.856931, 40.177248], [2.846196, 2.878458, -0.087848], [0.000407, -0.011534, 27.960547], [0.0, 0.0, 36.103252], [0.00654, 0.000232, 44.259211], [2.883653, 2.858317, 27.960636], [2.854, 2.854, 36.103252], [2.811614, 2.840928, 44.241514], [2.896181, 5.525032, 25.876671], [2.889393, 5.503112, 34.060778], [2.890468, 5.50494, 42.229318], [5.752059, 2.629298, 25.894602], [5.684147, 2.64489, 34.060778], [5.667086, 2.659634, 42.241618], [2.908485, 0.048448, 21.671751], [2.821713, 0.207886, 29.984822], [2.818607, 0.204888, 38.145725], [2.834985, 0.088309, 46.345415], [0.03693, 3.063119, 29.96819], [0.023853, 3.06311, 38.145725], [-0.04668, 3.002872, 46.423147]]}}, "run_times": ["r²SCAN relaxation of a strained layer in the DFT code, 4 runs (20 atoms): 21 to 89 s each on 16 vCPUs (AMD EPYC, Intel Xeon).", "r²SCAN bands and permittivity of a strained layer in the DFT code, 2 runs (20 atoms): 48 to 184 s each on 16 vCPUs (AMD EPYC, Intel Xeon).", "r²SCAN, HSE06, dielectric-dependent hybrid and spin–orbit levels of a strained layer in the DFT code, 2 runs (20 atoms): 100 to 153 s each on 16 vCPUs (AMD EPYC).", "r²SCAN relaxation of the superlattice (120 atoms): 227 s on 16 vCPUs (Intel Xeon)."]}